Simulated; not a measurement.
{"material": "perovskite PbTiO₃, as a (001) film at 0% biaxial strain", "wanted": "its permittivity, soft modes and gap, as a capacitor's dielectric", "series": ["perovskite ATiO₃, as a (001) film at 0% biaxial strain: A changes", "perovskite PbTiO₃, as a (001) film under biaxial strain: the strain changes", "perovskite PbTiO₃, as a (hkl) film at 0% biaxial strain: the film's plane changes"], "method": "Plane-wave PAW DFT in VASP 6.6.1 (a patched build, r10), at 0 K and without spin, in a neutral periodic cell, Pb₄Ti₄O₁₂. It has a cutoff of 600 eV, mostly the GW potentials, a correction for Pulay stress, and 16 k-points, moved a quarter of a step off Γ. The learned potential PET-MAD searched for distortions from 34 shaken starts, in 2 orientations, and PBEsol relaxed its lowest minimum. Each functional relaxed the atoms and the lattice itself, and went on downhill wherever a vibration at Γ was unstable, alone or with a strain, whose stiffness was taken from the learned potential. So only distortions with this cell's period were tried. The film is a bulk cell with no surfaces, which can stretch and shear out of its plane. Its strain is counted from the stress-free cell's lattice in the same functional, made cubic at its own volume, and is positive in tension. Force constants are by central differences: along all 57 directions in PBEsol, and along the soft and polar ones (13 in r²SCAN+rVV10 and 13 in the LDA) in the others, with PBEsol's between the rest. Optical permittivities and Born charges are by perturbation theory, which VASP doesn't have for meta-GGAs. So each permittivity that is labelled r²SCAN+rVV10 has that functional's structure and forces, but PBEsol's optical part and Born charges on that structure. For fields of 1 MV/cm, the atoms are relaxed at fixed strain under the field's forces on their zero-field Born charges, with the symmetry that the field leaves. Gaps are on a finer mesh through Γ. A hybrid's is for the r²SCAN+rVV10 structure, as PBEsol's gap there plus the hybrid's change from it on a coarse mesh. The dielectric-dependent hybrid is PBE0 with its share of exact exchange set to 1 over PBEsol's mean optical permittivity there.", "definitions": "Permittivities are relative and at fixed strain, for one domain with classical ions at 0 K, and have no part from moving walls, hopping defects or carriers. a, b and c are the conventional axes of the ideal perovskite structure, as this cell deforms them. Where it shears them, values along a, b and c are along the three perpendicular directions that lie nearest to them. A mean is a third of the trace. A numerical range is for every force constant being 0.1 eV/Å² stiffer or softer, and a permittivity is given as over a value where a direction that carries a dipole is too flat to resolve. The permittivity between two fields is the change in electric displacement over the change in field, each applied to the relaxed cell. An axis's soft mode is the lowest transverse vibration that gives at least a tenth of the ions' permittivity along it, or else the one that gives most. Where several give about a tenth, a slight change in the forces can change which that is. Even with no strain, a film's plane can split equal vibrations, and so their share. Vibrations within 5 per cm of each other count as one. A negative frequency is an imaginary one. A polar distortion is one that allows a polarisation which the ions on their ideal sites wouldn't, and may be only a dopant's off-centring. Shifts are from the nearest ideal sites, less the anions' mean shift. Their polarisation has no part from the electrons, and includes that of the atoms that move around a dopant or vacancy, which isn't ferroelectricity. Space groups hold within 0.012 Å, and coordinations are Hoppe's effective ones. A cell's framework is the bonds of the cations on Ti's sites, up to 1.3 times each one's mean length. The cell counts as its phase while it keeps most of the ideal framework's bonds, gains few others, and keeps roughly its shape, so it may be tilted, distorted, or rebuilt around a dopant.", "known_errors": ["Against measurements, where the first method is judged by marks that were set beforehand. In these checks alone, a cell with any polar distortion counts as having a 1/ε of 0, since none of the measured crystals is ferroelectric.", "1/ε of titanates and KTaO₃ at room temperature, in r²SCAN+rVV10, PBEsol and the LDA: 5 values are off by a mean 46%, 61% and 32%, or with signs −43%, −61% and −12% (mark 20%). That misses. Scored again afterwards, with each polar cell's own permittivity: 5 values are off by a mean 36%, 42% and 32%, or with signs −33%, −41% and −12%.", "1/ε of rutile, titanates and BaZrO₃ under 50 K, in r²SCAN+rVV10, PBEsol and the LDA: 6 values are off by a mean 32%, 49% and 31%, or with signs −27%, −49% and −2.7% (mark 20%). That misses.", "1/ε between undoped oxides or their axes, in r²SCAN+rVV10, PBEsol and the LDA: 20 changes are off by 23%, 24% and 26% of their mean size (mark 50%); the sign is right in 20, 20 and 20 of 20 (mark 80%). That passes. Scored again afterwards, with each polar cell's own permittivity: 20 changes are off by 24%, 26% and 26% of their mean size; the sign is right in 20, 19 and 20 of 20.", "Whether a crystal, alloy or strained film is ferroelectric when cold, in r²SCAN+rVV10, PBEsol and the LDA: it's right in 17, 15 and 17 of 19 (mark 80%). That passes.", "Anatase's soft mode under strain, with no measurement on strained rutile, in r²SCAN+rVV10, PBEsol and the LDA: 3 changes are off by 113%, 121% and 62% of their mean size (mark 50%); the sign is right in 3, 3 and 3 of 3 (mark 100%). That misses.", "SrTiO₃'s permittivity between ±1 MV/cm at room temperature, from a fit that is probably extrapolated, and which of two directions in rutile a field lowers more, in r²SCAN+rVV10, PBEsol and the LDA: 1 value is off by 39%, 54% and 17%, or with signs 39%, 54% and 17% (mark 30%); the sign is right in 1, 1 and 1 of 1 (mark 100%). That misses.", "Undoped oxides' soft modes at room temperature, in r²SCAN+rVV10, PBEsol and the LDA: 11 values are off by a mean 17%, 27% and 15%, or with signs −14%, −27% and −9% (mark 15%). That misses.", "Lattice constants from rutile to RuO₂, IrO₂ and SnO₂, in r²SCAN+rVV10, PBEsol and the LDA: 6 changes are off by 10%, 17% and 16% of their mean size (mark 20%); the sign is right in 6, 6 and 6 of 6 (mark 100%). That passes.", "Undoped oxides' lattice constants at room temperature, in r²SCAN+rVV10, PBEsol and the LDA: 12 values are off by a mean 0.2%, 0.3% and 1.2%, or with signs −0.2%, −0.3% and −1.2% (mark 0.5%). That passes.", "Undoped oxides' optical permittivity, which for the first method is PBEsol's on its structure, in r²SCAN+rVV10, PBEsol and the LDA: 7 values are off by a mean 15%, 16% and 15%, or with signs 15%, 16% and 15% (mark 10%). That misses.", "Undoped oxides' gaps, mostly optical ones, in HSE06, the dielectric-dependent hybrid, r²SCAN+rVV10, PBEsol and the LDA: 18 values are off by a mean 8%, 6%, 29%, 42% and 40%, or with signs −2.6%, 3.0%, −29%, −42% and −40% (mark 10%); 11 changes are off by 38%, 20%, 38%, 48% and 43% of their mean size (mark 50%); the sign is right in 10, 11, 10, 9 and 10 of 11 (mark 80%). That passes.", "A ferroelectric cell's permittivity is that of one frozen domain. So a dopant or strain that makes it more polar can lower it here, and yet raise it at room temperature, by bringing the Curie point nearer. No such permittivity has a check against measurements.", "A finer k-mesh moved a soft mode's force constant by up to 0.1 eV/Å² in rutile, anatase and SrTiO₃, which is about 3% of a permittivity of 100, and 30% of one of 1,000. Equivalent axes can differ by as much. Four cases were repeated whole on finer meshes, which moved their gaps by under 1%.", "In the first 63 repeats in Quantum ESPRESSO, with other potentials, PBEsol's 1/ε differed by a median 3%. Soft crystals differed more: KTaO₃'s permittivity was about 330 here and 2,500 there, and BaO's 109 and 75.", "The learned potential slightly favours polar forms. Of the first 135 cells that were searched again from another seed, two ended lower, by 1 and 4 meV per formula unit. "], "doubts": ["Some of these results are doubtful; see the notes after them."], "static_permittivity_normal_to_the_film": {"r²SCAN+rVV10": 398, "PBEsol": 331, "LDA": 1350}, "static_permittivity_along_a_b_c": {"r²SCAN+rVV10": [300, 300, 398], "PBEsol": [269, 269, 331], "LDA": [321, 321, 1350]}, "mean_static_permittivity": {"r²SCAN+rVV10": 333, "PBEsol": 290, "LDA": 660}, "principal_static_permittivities": {"r²SCAN+rVV10": [34.7, 398, 570], "PBEsol": [34.6, 331, 500], "LDA": [44.3, 600, 1350]}, "optical_permittivity_along_a_b_c": {"PBEsol on the r²SCAN+rVV10 structure": [7.43, 7.43, 7.73], "PBEsol": [7.4, 7.4, 7.73], "LDA": [7.69, 7.69, 7.93]}, "normal to the film": {"static_permittivity's_numerical_range": {"r²SCAN+rVV10": [334, 495], "PBEsol": [285, 396], "LDA": [830, 3670]}, "permittivity_between_fields_of_±1_MV_per_cm": {"r²SCAN+rVV10": 297, "PBEsol": 267, "LDA": 429}, "polarisation_gained_in_each_field_uC_per_cm2": {"r²SCAN+rVV10": [26.24, 26.24], "PBEsol": [23.53, 23.53], "LDA": [37.9, 37.9]}, "energy_stored_in_each_field_J_per_cm3": {"r²SCAN+rVV10": [11.39, 11.39], "PBEsol": [10.57, 10.57], "LDA": [13.0, 13.0]}}, "soft_mode_along_a_b_c_per_cm": {"r²SCAN+rVV10": [39, 39, 52], "PBEsol": [40, 40, 56], "LDA": [39, 39, 31]}, "its_share_of_the_ions'_permittivity": {"r²SCAN+rVV10": [0.91, 0.91, 0.89], "PBEsol": [0.9, 0.9, 0.85], "LDA": [0.9, 0.9, 0.97]}, "the_cell's_lowest_and_highest_optical_vibration_per_cm": {"PBEsol": [31, 794]}, "gap_eV": {"r²SCAN+rVV10": 2.26, "PBEsol": 1.91, "LDA": 1.71, "HSE06": 3.12, "dielectric-dependent hybrid": 2.95}, "dielectric-dependent_hybrid's_share_of_exact_exchange": 0.133, "space_group": {"r²SCAN+rVV10": "Amm2, with a polar distortion", "PBEsol": "Amm2, with a polar distortion", "LDA": "Amm2, with a polar distortion"}, "a_b_c_A": {"r²SCAN+rVV10": [3.986, 3.986, 3.895], "PBEsol": [3.991, 3.991, 3.882], "LDA": [3.923, 3.923, 3.871]}, "angles_deg": {"r²SCAN+rVV10": [90.0, 90.0, 90.0], "PBEsol": [90.0, 90.0, 90.0], "LDA": [90.0, 90.0, 90.0]}, "volume_per_formula_unit_A3": {"r²SCAN+rVV10": 61.89, "PBEsol": 61.83, "LDA": 59.58}, "mean_polar_shift_of_Ti_along_a_b_c_A": {"r²SCAN+rVV10": [-0.178, 0.178, 0.0], "PBEsol": [-0.182, 0.182, 0.0], "LDA": [-0.152, 0.152, 0.0]}, "polarisation_of_the_ions'_shifts_by_formal_charges_uC_per_cm2": {"r²SCAN+rVV10": 44.8, "PBEsol": 45.7, "LDA": 40.3}, "mean_angle_at_the_anions_that_join_octahedra_deg": {"r²SCAN+rVV10": 167.7, "PBEsol": 167.5, "LDA": 169.0}, "as_a_film": {"normal_along_a_b_c": [0.0, 0.0, 1.0], "mean_stress_in_the_plane_GPa": {"r²SCAN+rVV10": 0.1, "PBEsol": 0.5, "LDA": -0.5}, "energy_over_the_stress-free_cell_meV_per_formula_unit": {"r²SCAN+rVV10": 27.9, "PBEsol": 27.7, "LDA": 13.4}}, "what_explains_them_in_r²SCAN+rVV10": {"by_element": {"Pb": {"mean_bond_A": 2.698, "shortest_bond_A": 2.436, "coordination": 9.6, "largest_shift_A": 0.36, "mean_PBEsol_born_charge_along_a_b_c_e": [3.73, 3.73, 3.8]}, "Ti": {"mean_bond_A": 1.933, "shortest_bond_A": 1.841, "coordination": 5.1, "largest_shift_A": 0.25, "mean_PBEsol_born_charge_along_a_b_c_e": [5.9, 5.9, 6.43]}, "O": {"largest_shift_A": 0.02, "mean_PBEsol_born_charge_along_a_b_c_e": [-3.21, -3.21, -3.41]}}, "framework's_bonds": {"ideal": 24, "lost": 0, "new": 0}, "valence_edge": {"over_the_mean_potential_at_the_oxygen_cores_eV": 122.92, "elements'_shares": {"O": 0.66, "Pb": 0.33}}, "conduction_edge": {"over_the_mean_potential_at_the_oxygen_cores_eV": 125.17, "elements'_shares": {"Ti": 0.93, "O": 0.07}}}, "changes": {"from": "perovskite PbTiO₃, stress-free", "1000 over the mean static permittivity": {"r²SCAN+rVV10": -11.6, "PBEsol": -12.7, "LDA": -6.5, "methods_agree_on_the_sign": "yes"}, "the gap, in eV": {"r²SCAN+rVV10": 0.2, "PBEsol": 0.21, "LDA": 0.18, "HSE06": 0.15, "dielectric-dependent hybrid": 0.11, "methods_agree_on_the_sign": "yes"}}, "r²SCAN+rVV10_structure": {"cell_A": [[3.986, 3.986, 0.0], [3.986, -3.986, 0.0], [0.0, 0.0, -7.79]], "fractional_positions": {"Pb": "0.0000 0.9575 0.5000; 0.0000 0.9575 0.0000; 0.5000 0.4575 0.5000; 0.5000 0.4575 0.0000", "Ti": "0.0000 0.4771 0.7500; 0.0000 0.4771 0.2500; 0.5000 0.9771 0.7500; 0.5000 0.9771 0.2500", "O": "0.0000 0.5253 0.5000; 0.0000 0.5253 0.0000; 0.2525 0.2700 0.7500; 0.5000 0.0253 0.5000; 0.2525 0.2700 0.2500; 0.5000 0.0253 0.0000; 0.2475 0.7700 0.7500; 0.2475 0.7700 0.2500; 0.7475 0.2700 0.7500; 0.7525 0.7700 0.7500; 0.7475 0.2700 0.2500; 0.7525 0.7700 0.2500"}}, "notes_on_the_results": {"doubts": ["In the LDA a vibration that carries a dipole is so soft that the static permittivity normal to the film is uncertain by more than 20%.", "The functionals differ more than twofold on the static permittivity normal to the film.", "In r²SCAN+rVV10, PBEsol and the LDA the cell is polar, so its permittivity may be a frozen ferroelectric's, and far from that at room temperature."]}, "run_times": ["a search with the learned potential PET-MAD, 2 runs (20 atoms): 65 to 76 s each on 16 vCPUs (AMD EPYC, Intel Xeon).", "PBEsol relaxation in VASP, 4 runs (20 atoms): 95 to 377 s each on 16 vCPUs (AMD EPYC).", "PBEsol forces on displaced atoms in VASP, 2 runs (20 atoms): 738 to 895 s each on 16 vCPUs (AMD EPYC, Intel Xeon).", "r²SCAN+rVV10 relaxation in VASP, 2 runs (20 atoms): 712 to 903 s each on 16 vCPUs (AMD EPYC).", "PBEsol permittivity and Born charges by perturbation theory in VASP, 3 runs (20 atoms): 895 to 1,710 s each on 16 vCPUs (AMD EPYC, Intel Xeon).", "r²SCAN+rVV10 forces on displaced atoms in VASP, 4 runs (20 atoms): 616 to 1,435 s each on 16 vCPUs (AMD EPYC, Intel Xeon).", "r²SCAN+rVV10 relaxation under constant forces in VASP, 2 runs (20 atoms): 1,448 to 2,443 s each on 16 vCPUs (AMD EPYC).", "r²SCAN+rVV10 levels on a fine mesh in VASP (20 atoms): 355 s on 16 vCPUs (Intel Xeon).", "PBEsol relaxation under constant forces in VASP (20 atoms): 536 s on 16 vCPUs (AMD EPYC).", "PBEsol levels on a fine mesh in VASP, 3 runs (20 atoms): 129 to 252 s each on 16 vCPUs (AMD EPYC, Intel Xeon).", "LDA relaxation in VASP, 2 runs (20 atoms): 439 to 854 s each on 16 vCPUs (AMD EPYC).", "LDA forces on displaced atoms in VASP, 2 runs (20 atoms): 617 to 1,448 s each on 16 vCPUs (AMD EPYC).", "LDA permittivity and Born charges by perturbation theory in VASP (20 atoms): 1,083 s on 16 vCPUs (AMD EPYC).", "LDA relaxation under constant forces in VASP (20 atoms): 438 s on 16 vCPUs (AMD EPYC).", "LDA levels on a fine mesh in VASP (20 atoms): 158 s on 16 vCPUs (Intel Xeon).", "HSE06 single point in VASP, 2 runs (20 atoms): 578 to 667 s each on 32 vCPUs (Intel Xeon).", "dielectric-dependent hybrid single point in VASP (20 atoms): 606 s on 32 vCPUs (AMD EPYC)."]}